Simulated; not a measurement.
{"formula": "C13H11FO4", "space_group": "P-1", "property": "band gap", "method": {"name": "HSE06, without phonons or spin–orbit coupling, but for the values that name the coupling", "program": "dft", "known_error": ""}, "notes": ["Coordinates of k are in the reciprocal axes of the conventional cell."], "structure": {"cell": {"a": 5.743, "b": 7.492, "c": 13.391, "alpha": 104.03, "beta": 96.28, "gamma": 100.72}, "sites": [["C", "2i", 0.0121, 0.2463, 0.1297], ["C", "2i", 0.0306, 0.2527, 0.4331], ["C", "2i", 0.0725, 0.9369, 0.349], ["C", "2i", 0.1479, 0.0879, 0.7143], ["C", "2i", 0.156, 0.1104, 0.4248], ["C", "2i", 0.1899, 0.7786, 0.6305], ["C", "2i", 0.21, 0.7935, 0.3468], ["C", "2i", 0.211, 0.6658, 0.1561], ["C", "2i", 0.2815, 0.9512, 0.7044], ["C", "2i", 0.2568, 0.3448, 0.1173], ["C", "2i", 0.2546, 0.6632, 0.2661], ["C", "2i", 0.3677, 0.2272, 0.0362], ["C", "2i", 0.4038, 0.535, 0.2931], ["H", "2i", 0.0655, 0.6635, 0.8123], ["H", "2i", 0.029, 0.1199, 0.1539], ["H", "2i", 0.105, 0.7931, 0.9454], ["H", "2i", 0.1055, 0.3859, 0.4908], ["H", "2i", 0.2487, 0.188, 0.9616], ["H", "2i", 0.2929, 0.6698, 0.6233], ["H", "2i", 0.2942, 0.791, 0.4231], ["H", "2i", 0.3235, 0.1339, 0.477], ["H", "2i", 0.3894, 0.1, 0.0588], ["H", "2i", 0.4524, 0.9785, 0.7549], ["H", "2i", 0.4589, 0.6929, 0.9708], ["O", "2i", 0.1731, 0.8006, 0.1272], ["O", "2i", 0.2426, 0.5139, 0.0858], ["O", "2i", 0.4223, 0.391, 0.2142], ["O", "2i", 0.4861, 0.4427, 0.6207], ["F", "2i", 0.2395, 0.255, 0.7851]], "relaxed_in": "r²SCAN+rVV10", "starting_structure": "a measured one from the Crystallography Open Database"}, "values": {"band_gap_eV": 3.62, "gap_type": "direct", "valence_top_at": "Γ", "conduction_bottom_at": "Γ", "least_direct_gap_eV": 3.62, "band_gap_with_spin_orbit_eV": 3.62}, "ground_state": {"method": "r²SCAN+rVV10", "program": "dft", "energy_above_hull_meV_per_atom": 239, "band_gap_eV": 2.86, "magnetic_order": "none"}, "notes_on_the_results": {"notes": ["The valence bands are as high at a point near k = (0.25, 0.33, 0), to within 0.01 eV.", "Spin–orbit coupling doesn't change the gap in r²SCAN on this structure, and so is taken not to change HSE06's.", "The remaining notes are on the crystal's structure and ground state.", "Its volume ends 8% smaller than in the measured structure from which it began. The calculation leaves out thermal and zero-point expansion."]}, "run_times": {"this_property": ["HSE06 single point with band energies (58 atoms, 24 k-points, bands at 6 k-points): 53 s on 32 vCPUs (Intel Xeon).", "r²SCAN single point, 2 runs (58 atoms): 4 s (24 k-points) and 25 s (96 k-points) on 16 vCPUs.", "r²SCAN single point with band energies, 2 runs (58 atoms, 24 k-points): 18 s (bands at 110 k-points) and 26 s (bands at 37 k-points) on 16 vCPUs.", "r²SCAN+SOC single point with band energies (58 atoms, 24 k-points, with a search for the band edges over many further k-points): 31 s on 16 vCPUs (Intel Xeon).", "Together these used 56 vCPU-minutes.", "Of these, the runs added for a study of the band edges with spin–orbit coupling (methods run: r²SCAN, r²SCAN+SOC) used 28 vCPU-minutes.", "A calculation may also rest on runs that weren't added for it."]}}